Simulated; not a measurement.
{"step": "AlH(CH3)* → Al(CH3)* + H*", "face": "Al₃Ta(110)", "about": "Part of a network of reactions for the thermal atomic layer deposition of Al3Ta on itself. The slab was cut from the crystal at rev-vdW-DF2's lattice (a = 3.846, c = 8.550 Å), and is 8.1 Å thick, with its lowest 57% of atoms held and Al outermost. In rev-vdW-DF2 it had the lowest surface energy of 23 endings of 9 low-index faces that aren't polar, each in its smallest cell, at chemical potentials midway between those of the film's equilibria with its two neighbouring solids. In rev-vdW-DF2's tests of this slab with Cl, CO and an adatom, a finer k-mesh than the energies' moved an energy of adsorption by up to 0.01 eV (0.7%), a wider cell (where the site was the same) by 0.01 eV (0.6%), and more held layers by 0.04 eV (2.3%), where the percentages are of those energies' mean size.", "method": "Plane-wave PAW DFT in our DFT code. rev-vdW-DF2 made the structures and vibrations, from starts that learned potentials proposed, and r²SCAN+rVV10, optB88-vdW and RPBE are single points on those structures. optB88-vdW is close kin to rev-vdW-DF2, so their agreement shows little, and RPBE has no dispersion, so it binds large fragments too weakly. A star marks what is adsorbed. Each fragment is alone in its cell on a clean face, where a film that grows is crowded and rough. Energies are electronic, with no zero-point energy unless they say so. The slab is Al66Ta18, with its lowest 48 atoms held, in a cell of 1.40 nm² by 25 Å, with a dipole correction. Its k-mesh is 2×2 shifted for structures and 3×3 for energies, which are extrapolated from a Gaussian smearing of 0.2 eV. Each energy had a search for lower electronic states. rev-vdW-DF2's also tested for a magnet, and the other methods have spin only where it found one. Wavenumbers are with the slab held still, so by the reduced mass the stretch of a bond to one of its atoms is too low, by up to about half where that atom is much the lighter. Reactants and products are each at their lowest found, and apart, from runs that aren't among those timed here. Atoms count as bonded within 1.22 times the sum of their covalent radii plus 0.1 Å, and hollows of different stacking aren't told apart.", "search": "The learned potential PET-MAD began 18 scans and 40 guesses with the bonds half made, and refined the lowest, which it also tried at 24 other places. Another learned potential climbed from 32 copies of the lowest tops. DFT tried 2 of the lowest paths, and a lower one may exist. Moves between sites and conformers are taken to be faster than the step. One calculator jumped between all these structures, which is the likely cause of any warning on its trajectory's energy.", "known_errors": ["Against 15 barriers of small molecules on Ru, Rh, Ir and NiAl, derived from measurements (three are those of functionals that match molecular beams, one of them RPBE), the mean absolute error was 0.41 eV (46% of the mean size) in rev-vdW-DF2, 0.50 (55%) in r²SCAN+rVV10, 0.35 (39%) in optB88-vdW and 0.16 (18%) in RPBE. On average rev-vdW-DF2 put the 7 from the gas 0.56 eV (77%) too low, the 5 splittings on the surface 0.29 eV (31%) too low and the 3 recombinations 0.28 eV (22%) too high. In rev-vdW-DF2, 29 differences between them of over 0.2 eV (0.87 on average) were 58% off, and 86% had the right sign. So rev-vdW-DF2 missed our pass mark (0.2 eV and 25%, with differences under 50% off and 85% right in sign). RPBE met it. Trends between faces are barely tested. No measured case had a halogen, a precursor or a large ligand, or was on Mo or a silicide.", "In all 26 whole reactions that were checked against tabulated enthalpies (of metal halides, carbonyls and RuO₄), all four methods put the way from the gaseous precursor to the film too far uphill, by a mean 1.6 to 1.9 eV a molecule (47% to 57% of the mean size). Their spread doesn't show this error, and how it's shared among the steps is unknown.", "A random 162 steps were searched again on PET-MAD alone, about three times as hard and from another seed. In rev-vdW-DF2 its top was over 0.1 eV lower (about 14% of a typical barrier) in 24, and that much higher in 11. Only 10 of the lower ones were converged saddles that lead to the products, and those were at most 0.5 eV lower.", "As a test of the program alone, VASP made r²SCAN+rVV10 single points on the same structures for 1099 steps of smaller fragments without spin. Its barriers differed from our DFT code's by a mean 0.004 eV (0.6% of their mean size), and by at most 0.03."], "outcome": "The top is a saddle that was converged on DFT's forces, with a negative curvature along its mode. DFT relaxations from its two sides gave the structures before and after it. Those could stop at 0.05 eV/Å, so either may be a shelf and no true minimum.", "top_above_the_reactants_eV": {"rev-vdW-DF2": 0.42, "r²SCAN+rVV10": 0.45, "optB88-vdW": 0.45, "RPBE": 0.41, "range": "0.04 eV, 9% of their mean size (0.03 eV without RPBE)"}, "reaction_energy_eV": {"rev-vdW-DF2": 0.66, "r²SCAN+rVV10": 0.72, "optB88-vdW": 0.68, "RPBE": 0.64, "range": "0.08 eV, 12% of their mean size (0.06 eV without RPBE)", "signs": "agree"}, "rates": {"about": "By transition-state theory, at kT/h over the highest in free energy of the top and the two sides, with no tunnelling, diffusion or count of equivalent paths. Where two fragments meet, a constant is per site, and is to be multiplied by both coverages. The adsorbate's atoms vibrate harmonically on a rigid slab, with imaginary modes and those under 50 cm⁻¹ raised to that, which understates the entropy of what is loosely bound.", "°C": [200, 300, 400], "forward": {"rev-vdW-DF2_zero_point_change_to_the_top_eV": -0.08, "rev-vdW-DF2_prefactor_over_the_top_at_300_°C_per_s": "1.6e+13", "log10_rate_constant_per_s": {"rev-vdW-DF2": [6.9, 8.1, 9.0], "r²SCAN+rVV10": [6.2, 7.6, 8.6], "optB88-vdW": [6.7, 8.0, 8.9], "RPBE": [7.1, 8.3, 9.2], "range": [0.9, 0.7, 0.6], "range_without_RPBE": [0.7, 0.5, 0.4]}}, "backward": "In every method its free energy only falls, so it's at the theory's ceiling of kT/h, about 1e13 per s."}, "in_rev-vdW-DF2": {"apart": {"AlH(CH3)*": "Al to 3 Al and 1 Ta; H to 1 Al", "Al(CH3)*": "Al to 4 Al and 1 Ta", "H*": "H to 2 Al"}, "along_the_path": {"before": {"eV_against_the_top_on_the_structures_mesh": -0.41, "parting_Al1–H6_Å": 1.8, "bonded": "Al to 3 Al and 1 Ta; H to 1 Al"}, "top": {"eV_against_the_top_on_the_structures_mesh": 0.0, "parting_Al1–H6_Å": 2.23, "bonded": "Al to 4 Al and 1 Ta; H to 2 Al"}, "after": {"eV_against_the_top_on_the_structures_mesh": -0.01, "parting_Al1–H6_Å": 2.6, "bonded": "Al to 4 Al and 1 Ta; H to 2 Al"}}, "at_the_top": {"bonds_to_the_slab_Å": {"Al1–Ta(s)": [2.6], "Al1–Al(s)": [2.75, 2.79, 3.05, 3.1], "H6–Al(s)": [1.82, 2.0]}, "own_bonds_Å": {"Al1–C2": 1.96, "C2–H3": 1.1, "C2–H4": 1.1, "C2–H5": 1.1}, "bader_charge_e": -0.47, "bader_charges_e": {"Al1": 1.09, "C2": -0.73, "H3": 0.01, "H4": 0.01, "H5": 0.02, "H6": -0.86}, "work_function_eV": {"clean": 4.01, "with_it": 3.96}, "d_band_centre_of_the_bonded_atoms_when_clean_eV": 0.47, "largest_move_of_a_slab_atom_Å": 0.17, "wavenumbers_cm-1": "138i 37 61 90 121 208 239 552 625 634 652 1092 1169 1392 1396 2936 3004 3025", "structure_Å": "Al1 0.00 0.00 1.33; C2 0.00 0.27 3.28; H3 0.86 0.89 3.58; H4 -0.91 0.80 3.59; H5 0.05 -0.68 3.82; H6 0.05 -2.23 1.37; Ta(s) -0.07 0.21 -1.26; Al(s) 1.34 -2.07 0.10; Al(s) -1.44 2.39 -0.03; Al(s) -1.44 -2.03 0.06; Al(s) 1.31 2.39 -0.02"}}, "notes": ["In rev-vdW-DF2, r²SCAN+rVV10, optB88-vdW, RPBE the top lies below the reactants or the products, so the barrier is only the rise to the higher of those."], "notes_on_the_results": {"doubts": ["The minimum just after the top lies 0.25 eV below the products apart, so the way back from there is that much higher."]}, "run_times": ["a search for a fragment's poses with the learned potential PET-MAD (90 atoms): 188 s on 16 vCPUs (AMD EPYC).", "a search for a step's saddles with the learned potential PET-MAD (90 atoms): 928 s on 16 vCPUs (AMD EPYC).", "rev-vdW-DF2 search for a saddle and its ends in our DFT code, with the learned potential PET-MAD choosing the steps (90 atoms): 531 s on 16 vCPUs (AMD EPYC).", "rev-vdW-DF2 relaxation of a slab in our DFT code (84 atoms): 35 s on 16 vCPUs (AMD EPYC).", "rev-vdW-DF2 single point on a slab in our DFT code, with a search for lower electronic states, 3 runs (84 to 90 atoms): 18 to 262 s each on 16 vCPUs (AMD EPYC).", "r²SCAN+rVV10 single point on a slab in our DFT code, with a search for lower electronic states, 2 runs (84 to 90 atoms): 126 to 133 s each on 16 vCPUs (AMD EPYC).", "optB88-vdW single point on a slab in our DFT code, with a search for lower electronic states, 2 runs (84 to 90 atoms): 29 to 46 s each on 16 vCPUs (AMD EPYC).", "RPBE single point on a slab in our DFT code, with a search for lower electronic states, 2 runs (84 to 90 atoms): 28 to 52 s each on 16 vCPUs (AMD EPYC, Intel Xeon).", "searches for saddles and their ends with a learned potential, and not DFT (90 atoms): 13 s on one shared H100.", "rev-vdW-DF2 force constants of an adsorbate by finite differences in our DFT code (90 atoms): 453 s on 16 vCPUs (AMD EPYC)."]}